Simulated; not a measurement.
{"formula": "Pd6Au2Zn", "space_group": "C2/m", "property": "plasma frequency and Fermi velocity", "method": {"name": "r²SCAN", "program": "The DFT code and BoltzTraP2 26.3.1", "known_error": "In our tests on 28 metals, its plasma frequencies missed the measured ones by 13% in the median and were mostly too high, most of all in the magnets Fe and FeSn, at 1.7 and 2.6 times the measured."}, "notes": ["BoltzTraP2 interpolated the bands from 9419 irreducible k-points. The sums over the Fermi surface are at 300 K, without spin–orbit coupling. The plasma frequency is Drude's, unscreened. All electrons are taken to have one mean free path λ, which isn't calculated. Correlations that make electrons heavier are left out."], "values": {"plasma_frequency_eV": 4.3, "rms_fermi_velocity_1e5_m_per_s": 3.94, "resistivity_times_mean_free_path_1e-16_ohm_m2": 13.5, "lowest_plasma_frequency_eV": 3.82, "highest_plasma_frequency_eV": 4.87, "resistivity_times_mean_free_path_along_best_axis_1e-16_ohm_m2": 12.1, "resistivity_times_mean_free_path_along_worst_axis_1e-16_ohm_m2": 17.3}, "structure": {"cell": {"a": 8.888, "b": 3.941, "c": 8.367, "beta": 109.91}, "sites": [["Pd", "4i", 0.0059, 0, 0.6782], ["Pd", "4i", 0.3262, 0, 0.1066], ["Pd", "4i", 0.3446, 0, 0.7899], ["Au", "4i", 0.3323, 0, 0.4422], ["Zn", "2a", 0, 0, 0]], "relaxed_in": "r²SCAN", "starting_structure": "a calculated one from the Alexandria database"}, "ground_state": {"method": "r²SCAN", "program": "dft", "energy_above_hull_meV_per_atom": 5, "magnetic_order": "none"}, "notes_on_the_results": {"notes": ["The plasma frequency is 4.87 eV normal to the ab plane, 4.14 along b and 3.82 along a, with a root mean square of 4.30. On their own k-mesh, these sums have 0.70 states per eV and atom at the Fermi level.", "The resistivity times λ is 17.3 × 10⁻¹⁶ Ω m² at 2° from a and 12.1 across that direction, with a harmonic mean of 13.5."]}, "run_times": {"this_property": ["r²SCAN single point with band energies, 21 runs (9 atoms, 320 k-points): from 12 s (bands at 164 k-points) to 30 s (bands at 1,046 k-points) on 16 vCPUs (AMD EPYC), summing to 6.7 min.", "BoltzTraP2, band interpolation and Boltzmann transport, 3 runs (9 atoms, 8 bands): from 13 s (164 irreducible k-points) to 14 s (1,101 irreducible k-points) on 4 vCPUs (AMD EPYC), summing to 40 s.", "BoltzTraP2, band interpolation and Boltzmann transport, 2 runs (9 atoms, 8 bands): 43 s (3,494 irreducible k-points) and 3.1 min (9,419 irreducible k-points) on 32 vCPUs (AMD EPYC).", "Together these used 3.8 vCPU-hours."]}}